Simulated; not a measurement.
{"subject": "Diffusion of Si along the coherent interface of Ir(111) with Ru(0001)", "series": ["Solutes and the host's own atoms diffusing along the coherent interface of Ir(111) with Ru(0001), in which the moving element changes", "Diffusion of Si along interfaces of Ir (fcc), in which the liner or cap changes"], "method": "Plane-wave PAW r²SCAN, at a cutoff of 570 eV, with no spin–orbit coupling, zero-point energy, tunnelling or entropy. The periodic cell has 120 sites and one defect, 9.4 Å from its images. Its size is fixed, as are the atoms at its second interface, 13.3 Å away through the Ir and 8.5 Å on the other side. The perfect crystal's cell has 108 sites, and meshes that are about as dense. A learned potential proposed the defect's forms and the hops between them, some of several atoms at once, from 4.5 Å into the Ir, where heights are negative, to 1.0 Å beyond the interface. The guest wasn't tried on the sites of the Ru or inside that, where it may lie lower. An optimiser of ours then relaxed on r²SCAN's forces the forms that might be lowest, and the forms and saddles of the lowest routes, aiming at 0.03 eV/Å, on 6 k-points and with a Gaussian smearing of 0.25 eV. Those runs had no spin. Hops in which atoms pass from site to site in a ring round the cell were left out. Each relaxed hop was traced from end to end, in steps that move no atom by more than about 1 Å, so a short one may have no points but its ends and its top. No frequencies were calculated. Each energy is a single point on 36 k-points, with a search for lower electronic states, extrapolated from a smearing of 0.15 eV. There the program solves a few k-points and interpolates to the rest, and the search's trials take a coarser mesh. The other methods are such single points on r²SCAN's deciding structures, on 36 k-points, scaled to their own volume of Ir: PBEsol (360 eV, lengths × 0.9959) and RPBE (360 eV, lengths × 1.011). Lengths, charges and moments are r²SCAN's. A route is a chain of hops that carries Si on without end, at least partly along the named direction, and its migration barrier is its highest point over that defect's lowest form. A guest and its vacancy or extra atom travel together, within about half the cell's width, so routes on which they part are left out. Each activation energy counts from the lowest state in its own cell, so where the interface binds the mover it can have a higher one than the crystal and still carry more. An activation energy adds the cost of forming that defect from the lowest state of Si in the same cell, with the host's atoms taken from or given to the perfect crystal.", "known_errors": "In random cases without a gap, a second search, twice as hard and on another potential, changed the easiest direction's value by 0.03 eV on average (2% of the mean value), and by over 0.1 eV in 4 of 32, and the other direction's by 0.02 eV on average (1% of the mean value), and by over 0.1 eV in 3 of 32. In tests, mostly of metals' grain boundaries, a new search in a cell of about twice the area changed the easiest direction's value by 0.15 eV on average (8% of the mean value), and by over 0.1 eV in 7 of 12, and the other direction's by 0.13 eV on average (6% of the mean value), and by over 0.1 eV in 3 of 11. One ordered boundary or interface at 0 K isn't a real one, which is more disordered and has many routes.", "lab_check": "This sort missed its lab check, of activation energies along wires' interfaces. Differences between liners or caps were off by 0.39 eV, or 128% of their measured size. Real liners and caps are often amorphous, and ours are crystals.", "clean_interface": {"method": "r²SCAN", "surface_cells_of_wire_and_partner": [1, 1], "angle_between_their_shortest_lattice_vectors_deg": 0.0, "wire_strain_percent": 0, "partner_principal_strains_percent": [0.5, 0.5], "wire_thickness_A": 13.3, "partner_thickness_A": 8.5, "wire_atoms_in_a_full_layer": 12, "wire_atoms_added_at_the_interface": 0, "wires_outer_layers": [{"atoms": 12, "spacing_from_the_partners_first_layer_A": 2.17}], "pairs_across_the_interface": {"Ir-Ru": {"shortest_A": 2.68, "within_3.44_A": {"pairs_per_nm2": 46.9, "mean_A": 2.68}}}, "work_of_separation_J_m2": 5.48, "work_of_parting_one_layer_within_the_wire_J_m2": 4.76, "found_by": "learned potentials' searches over translations and the number of the wire's atoms, with the lowest forms relaxed in r²SCAN. The orientation and termination were chosen, and the interface was kept sharp."}, "in_the_perfect_crystal": [{"defect": "Si on a site", "searched": {"PET-MAD": {"starts": 5, "forms": 1}, "r²SCAN": {"forms": 1}}, "forms": [{"form": "A", "Si": {"neighbours_A": {"Ir": [2.7, 2.7, 2.7, 2.7, 2.7, 2.7, 2.7, 2.7, 2.7, 2.7, 2.7, 2.7]}, "next_atom_beyond_those_A": 3.84, "Voronoi_volume_A3": 13.9, "from_the_nearest_Ir_site_A": 0.0, "Bader_charge_e": 1.0}, "over_the_lowest_form_eV": {"r²SCAN": 0.0}}], "lowest_form_over_the_lowest_state_of_Si_here_eV": {"r²SCAN": 0.0, "PBEsol": 0.0, "RPBE": 0.0}}, {"defect": "Si in place of Ir, with one Ir vacancy", "searched": {"PET-MAD": {"starts": 20, "forms": 4, "paths": 8}, "r²SCAN": {"forms": 3, "paths": 2}}, "forms": [{"form": "A", "Si": {"neighbours_A": {"Ir": [2.57, 2.57, 2.57, 2.58, 2.7, 2.7, 2.81, 2.81, 2.81, 2.81, 2.9]}, "next_atom_beyond_those_A": 3.66, "Voronoi_volume_A3": 15.2, "from_the_nearest_Ir_site_A": 0.22, "Bader_charge_e": 1.0}, "emptiest_Ir_site_before_it_was_emptied": {"neighbours_A": {"Ir": [2.72, 2.72, 2.72, 2.72, 2.72, 2.72, 2.72, 2.72, 2.72, 2.72, 2.72, 2.72]}, "next_atom_beyond_those_A": 3.84, "Voronoi_volume_A3": 14.2}, "nearest_atom_to_that_site_now_A": 2.5, "Si_to_that_A": 2.5, "over_the_lowest_form_eV": {"r²SCAN": 0.0}}, {"form": "B", "Si": {"neighbours_A": {"Ir": [2.63, 2.63, 2.64, 2.64, 2.64, 2.7, 2.7, 2.76, 2.76, 2.76, 2.76, 2.85]}, "next_atom_beyond_those_A": 3.75, "Voronoi_volume_A3": 14.0, "from_the_nearest_Ir_site_A": 0.13, "Bader_charge_e": 1.02}, "emptiest_Ir_site_before_it_was_emptied": {"neighbours_A": {"Ir": [2.72, 2.72, 2.72, 2.72, 2.72, 2.72, 2.72, 2.72, 2.72, 2.72, 2.72, 2.72]}, "next_atom_beyond_those_A": 3.84, "Voronoi_volume_A3": 14.2}, "nearest_atom_to_that_site_now_A": 2.67, "Si_to_that_A": 5.31, "over_the_lowest_form_eV": {"r²SCAN": 0.09}}], "lowest_form_over_the_lowest_state_of_Si_here_eV": {"r²SCAN": 1.51, "PBEsol": 1.73, "RPBE": 1.41}, "main_hops": [{"hop": 1, "between_forms": ["A", "A"], "atoms_that_move_A": [["Si", 2.29]], "Si_at_the_top": {"neighbours_A": {"Ir": [2.34, 2.35, 2.35, 2.35]}, "next_atom_beyond_those_A": 3.0, "Voronoi_volume_A3": 17.0, "Bader_charge_e": 1.72}, "top_over_its_two_ends_eV": {"r²SCAN": [0.1, 0.1]}, "top_over_the_lowest_form_eV": {"r²SCAN": 0.1}}, {"hop": 2, "between_forms": ["A", "A"], "atoms_that_move_A": [["Ir", 2.63]], "Ir_at_the_top": {"neighbours_A": {"Si": [2.27], "Ir": [2.48, 2.53, 2.69, 2.69, 2.79]}, "next_atom_beyond_those_A": 3.23, "Voronoi_volume_A3": 17.8, "Bader_charge_e": -0.45}, "top_over_its_two_ends_eV": {"r²SCAN": [1.7, 1.7]}, "top_over_the_lowest_form_eV": {"r²SCAN": 1.7}}], "lowest_route_in_any_direction": {"hops_in_a_repeat": 4, "repeat_A": 2.72, "highest_hop": 2, "migration_barrier_eV": {"r²SCAN": 1.7, "PBEsol": 1.87, "RPBE": 1.57}}}, {"defect": "Si as an interstitial, or on a site beside an interstitial Ir atom", "not_calculated": "The learned potential put this defect's forms, and any routes that it found, over 1 eV above another's."}], "at_the_interface": [{"defect": "Si on a site", "searched": {"PET-MAD": {"starts": 10, "forms": 2}, "r²SCAN": {"forms": 2}}, "forms": [{"form": "A", "Si": {"height_A": -3.35, "neighbours_A": {"Ir": [2.69, 2.69, 2.69, 2.69, 2.69, 2.69, 2.69, 2.69, 2.69, 2.74, 2.74, 2.74]}, "next_atom_beyond_those_A": 3.83, "Voronoi_volume_A3": 14.0, "from_the_nearest_Ir_site_A": 0.01, "Bader_charge_e": 0.96}, "over_the_lowest_form_eV": {"r²SCAN": 0.0}}], "lowest_form_over_the_lowest_state_of_Si_here_eV": {"r²SCAN": 0.0, "PBEsol": 0.0, "RPBE": 0.0}}, {"defect": "Si in place of Ir, with one Ir vacancy", "searched": {"PET-MAD": {"starts": 44, "forms": 12, "paths": 34}, "r²SCAN": {"forms": 1, "paths": 3}}, "forms": [{"form": "A", "Si": {"height_A": -3.35, "neighbours_A": {"Ir": [2.55, 2.55, 2.58, 2.64, 2.69, 2.75, 2.79, 2.81, 2.81, 2.85, 2.89]}, "next_atom_beyond_those_A": 3.66, "Voronoi_volume_A3": 15.3, "from_the_nearest_Ir_site_A": 0.2, "Bader_charge_e": 0.96}, "emptiest_Ir_site_before_it_was_emptied": {"height_A": -3.34, "neighbours_A": {"Ir": [2.71, 2.71, 2.71, 2.72, 2.72, 2.72, 2.72, 2.72, 2.72, 2.74, 2.74, 2.74]}, "next_atom_beyond_those_A": 3.84, "Voronoi_volume_A3": 14.3}, "nearest_atom_to_that_site_now_A": 2.52, "Si_to_that_A": 2.52, "over_the_lowest_form_eV": {"r²SCAN": 0.0}}], "lowest_form_over_the_lowest_state_of_Si_here_eV": {"r²SCAN": 1.44, "PBEsol": 1.69, "RPBE": 1.36}, "main_hops": [{"hop": 1, "between_forms": ["A", "A"], "atoms_that_move_A": [["Si", 2.31]], "Si_at_the_top": {"height_A": -3.32, "neighbours_A": {"Ir": [2.33, 2.33, 2.36, 2.38]}, "next_atom_beyond_those_A": 2.97, "Voronoi_volume_A3": 17.1, "Bader_charge_e": 1.65}, "top_over_its_two_ends_eV": {"r²SCAN": [0.1, 0.1]}, "top_over_the_lowest_form_eV": {"r²SCAN": 0.1}}, {"hop": 2, "between_forms": ["A", "A"], "atoms_that_move_A": [["Ir", 2.58]], "Ir_at_the_top": {"height_A": -3.15, "neighbours_A": {"Si": [2.27], "Ir": [2.5, 2.54, 2.68, 2.69, 2.8]}, "next_atom_beyond_those_A": 3.19, "Voronoi_volume_A3": 17.8, "Bader_charge_e": -0.49}, "top_over_its_two_ends_eV": {"r²SCAN": [1.51, 1.51]}, "top_over_the_lowest_form_eV": {"r²SCAN": 1.51}}, {"hop": 3, "between_forms": ["A", "A"], "atoms_that_move_A": [["Ir", 2.57]], "Ir_at_the_top": {"height_A": -3.46, "neighbours_A": {"Si": [2.27], "Ir": [2.49, 2.54, 2.69, 2.69, 2.79]}, "next_atom_beyond_those_A": 3.19, "Voronoi_volume_A3": 17.8, "Bader_charge_e": -0.47}, "top_over_its_two_ends_eV": {"r²SCAN": [1.52, 1.52]}, "top_over_the_lowest_form_eV": {"r²SCAN": 1.52}}], "lowest_route_along_[-101]": {"hops_in_a_repeat": 4, "repeat_A": {"[-101]": 2.72, "[1-21]": 0.0}, "highest_hop": 3, "migration_barrier_eV": {"r²SCAN": 1.52, "PBEsol": 1.71, "RPBE": 1.42}}, "lowest_route_along_[1-21]": {"hops_in_a_repeat": 4, "repeat_A": {"[-101]": 1.36, "[1-21]": 2.36}, "highest_hop": 3, "migration_barrier_eV": {"r²SCAN": 1.52, "PBEsol": 1.71, "RPBE": 1.42}}}, {"defect": "Si as an interstitial, or on a site beside an interstitial Ir atom", "not_calculated": "The learned potential put this defect's forms, and any routes that it found, over 1 eV above another's."}], "result": {"in the perfect crystal": {"carried_in_r²SCAN_by": "Si in place of Ir, with one Ir vacancy", "activation_energy_eV": {"r²SCAN": 3.21, "PBEsol": 3.6, "RPBE": 2.99}}, "along [-101]": {"carried_in_r²SCAN_by": "Si in place of Ir, with one Ir vacancy", "activation_energy_eV": {"r²SCAN": 2.97, "PBEsol": 3.4, "RPBE": 2.77}}, "along [1-21]": {"carried_in_r²SCAN_by": "Si in place of Ir, with one Ir vacancy", "activation_energy_eV": {"r²SCAN": 2.97, "PBEsol": 3.4, "RPBE": 2.77}}, "segregation_energy_eV_negative_if_bound": {"r²SCAN": 0.02, "PBEsol": 0.01, "RPBE": 0.01}, "easiest_top_over_the_lowest_state_in_the_perfect_crystal_eV": {"r²SCAN": 2.99, "PBEsol": 3.41, "RPBE": 2.78}, "easiest_direction_less_the_perfect_crystal_eV": {"r²SCAN": -0.25, "PBEsol": -0.21, "RPBE": -0.21}, "agreement": "The methods agree on the sign. In r²SCAN, PBEsol and RPBE the activation energy is lower along the interface. They span 0.04 eV, or 16% of the largest.", "with_the_segregation_energy_counted": {"about": "That difference plus the segregation energy is the change in the activation energy of the flux of Si, while it's dilute and in equilibrium with the perfect crystal. A strongly bound one soon fills its sites, and then gains less.", "easiest_direction_less_the_perfect_crystal_eV": {"r²SCAN": -0.23, "PBEsol": -0.2, "RPBE": -0.2}, "agreement": "The methods agree on the sign. In r²SCAN, PBEsol and RPBE that flux has a lower activation energy along the interface. They span 0.03 eV, or 13% of the largest."}, "log10_rates": {"about": "The common logarithm of (kT/h) exp(−E/kT), per second, with that activation energy as E. The prefactor is assumed, and entropies and correlation are left out, so it may be off by a few powers of ten.", "at_100_C": {"easiest direction": {"r²SCAN": -27.2, "PBEsol": -33.0, "RPBE": -24.5, "spread": 8.5}, "perfect crystal": {"r²SCAN": -30.5, "PBEsol": -35.7, "RPBE": -27.5, "spread": 8.2}}, "at_400_C": {"easiest direction": {"r²SCAN": -9.1, "PBEsol": -12.3, "RPBE": -7.6, "spread": 4.7}, "perfect crystal": {"r²SCAN": -10.9, "PBEsol": -13.8, "RPBE": -9.2, "spread": 4.6}}}}, "structures": {"of": "Si in place of Ir, with one Ir vacancy, at the interface, relaxed in r²SCAN", "cell_A": [[8.1561, 4.7089, 0.0], [-8.1561, 4.7089, 0.0], [0.0, 0.0, 21.8295]], "interface_at_z_A": 10.91, "symbols": "Ru Ru Ru Ru Ru Ru Ru Ru Ru Ru Ru Ru Ir Ir Ir Ir Ir Ir Ir Ir Ir Ir Ir Ir Ru Ru Ru Ru Ru Ru Ru Ru Ru Ru Ru Ru Ru Ru Ru Ru Ru Ru Ru Ru Ru Ru Ru Ru Ru Ru Ru Ru Ru Ru Ru Ru Ru Ru Ru Ru Ir Ir Ir Ir Ir Ir Ir Ir Ir Ir Ir Ir Ir Ir Ir Ir Ir Ir Ir Ir Ir Ir Ir Ir Ir Ir Ir Ir Ir Ir Ir Ir Ir Ir Ir Ir Ir Ir Ir Ir Ir Ir Ir Ir Ir Ir Ir Ir Ir Ir Ir Ir Ir Ir Ir Ir Ir Ir Si", "lowest_form_A": [[-1.36, 2.36, 18.34], [-2.72, 4.71, 18.34], [2.71, 0.0, 18.34], [1.35, 2.36, 18.34], [-0.01, 4.71, 18.34], [4.07, 2.36, 18.34], [2.71, 4.71, 18.34], [1.35, 7.06, 18.34], [6.79, 2.36, 18.34], [5.43, 4.71, 18.34], [4.07, 7.06, 18.34], [8.15, 4.71, 18.34], [-4.08, 3.92, 20.51], [-5.44, 6.28, 20.51], [-0.01, 1.57, 20.51], [-1.36, 3.92, 20.51], [-2.72, 6.28, 20.51], [1.35, 3.92, 20.51], [-0.01, 6.28, 20.51], [-1.36, 8.63, 20.51], [4.07, 3.92, 20.51], [2.71, 6.28, 20.51], [1.35, 8.63, 20.51], [5.43, 6.28, 20.51], [-4.09, 3.92, 12.0], [-1.37, 2.36, 14.1], [-4.09, 3.92, 16.23], [-5.44, 6.28, 12.0], [-2.73, 4.71, 14.11], [-5.45, 6.28, 16.23], [-0.02, 1.57, 11.98], [2.71, -0.0, 14.1], [-0.01, 1.57, 16.22], [-1.38, 3.93, 11.99], [1.35, 2.35, 14.1], [-1.37, 3.92, 16.23], [-2.73, 6.27, 11.99], [-0.01, 4.71, 14.09], [-2.72, 6.28, 16.23], [1.35, 3.92, 11.99], [4.07, 2.35, 14.1], [1.35, 3.92, 16.22], [-0.01, 6.28, 11.99], [2.71, 4.71, 14.09], [-0.01, 6.28, 16.22], [-1.37, 8.63, 11.99], [1.35, 7.06, 14.09], [-1.37, 8.63, 16.22], [4.07, 3.91, 11.98], [6.79, 2.35, 14.09], [4.07, 3.92, 16.22], [2.72, 6.28, 11.98], [5.43, 4.71, 14.1], [2.71, 6.28, 16.22], [1.36, 8.64, 11.98], [4.07, 7.06, 14.1], [1.35, 8.63, 16.22], [5.43, 6.28, 12.0], [8.15, 4.71, 14.09], [5.43, 6.28, 16.23], [-2.72, 3.14, 0.94], [-1.37, 2.36, 3.15], [-4.07, 3.94, 5.39], [-1.36, 2.35, 9.81], [-4.08, 5.5, 0.94], [-2.73, 4.71, 3.15], [-5.43, 6.27, 5.39], [-2.73, 4.71, 9.8], [1.36, 0.78, 0.94], [2.72, 0.01, 3.15], [-0.01, 1.58, 5.37], [1.39, 0.79, 7.58], [2.72, 0.0, 9.8], [0.0, 3.14, 0.94], [1.36, 2.36, 3.16], [-1.38, 3.93, 5.38], [-0.02, 3.14, 7.58], [1.37, 2.34, 9.81], [-1.36, 5.5, 0.93], [-0.01, 4.72, 3.15], [-2.74, 6.27, 5.39], [-1.44, 5.45, 7.58], [-0.01, 4.7, 9.82], [2.72, 3.14, 0.93], [4.07, 2.35, 3.15], [1.35, 3.93, 5.37], [2.73, 3.11, 7.58], [4.07, 2.35, 9.8], [1.35, 5.49, 0.94], [2.72, 4.71, 3.16], [-0.01, 6.28, 5.38], [1.35, 5.5, 7.58], [2.71, 4.71, 9.82], [-0.01, 7.85, 0.95], [1.36, 7.07, 3.16], [-1.36, 8.63, 5.38], [-0.0, 7.84, 7.58], [1.35, 7.06, 9.81], [5.43, 3.15, 0.94], [6.79, 2.35, 3.16], [4.08, 3.9, 5.38], [5.41, 3.11, 7.58], [6.77, 2.35, 9.8], [4.07, 5.5, 0.94], [5.43, 4.71, 3.15], [2.72, 6.28, 5.38], [4.08, 5.51, 7.58], [5.43, 4.71, 9.82], [2.71, 7.85, 0.93], [4.08, 7.07, 3.15], [1.37, 8.65, 5.39], [2.78, 7.89, 7.58], [4.07, 7.08, 9.81], [6.79, 5.5, 0.93], [8.15, 4.72, 3.16], [5.43, 6.29, 5.38], [6.78, 5.52, 7.58], [8.15, 4.71, 9.82], [-2.82, 3.32, 7.56]], "top_of_the_easiest_route_A": [[-1.36, 2.36, 18.34], [-2.72, 4.71, 18.34], [2.71, 0.0, 18.34], [1.35, 2.36, 18.34], [-0.01, 4.71, 18.34], [4.07, 2.36, 18.34], [2.71, 4.71, 18.34], [1.35, 7.06, 18.34], [6.79, 2.36, 18.34], [5.43, 4.71, 18.34], [4.07, 7.06, 18.34], [8.15, 4.71, 18.34], [-4.08, 3.92, 20.51], [-5.44, 6.28, 20.51], [-0.01, 1.57, 20.51], [-1.36, 3.92, 20.51], [-2.72, 6.28, 20.51], [1.35, 3.92, 20.51], [-0.01, 6.28, 20.51], [-1.36, 8.63, 20.51], [4.07, 3.92, 20.51], [2.71, 6.28, 20.51], [1.35, 8.63, 20.51], [5.43, 6.28, 20.51], [-4.1, 3.91, 12.02], [-1.37, 2.34, 14.11], [-4.09, 3.92, 16.23], [-5.45, 6.27, 12.0], [-2.73, 4.7, 14.12], [-5.45, 6.28, 16.23], [-0.01, 1.55, 12.0], [2.71, -0.01, 14.11], [-0.01, 1.56, 16.23], [-1.36, 3.91, 12.02], [1.36, 2.34, 14.1], [-1.36, 3.92, 16.23], [-2.73, 6.26, 12.01], [-0.01, 4.7, 14.11], [-2.73, 6.28, 16.23], [1.34, 3.91, 11.98], [4.07, 2.34, 14.1], [1.35, 3.92, 16.23], [-0.01, 6.27, 12.0], [2.71, 4.69, 14.1], [-0.01, 6.28, 16.23], [-1.37, 8.6, 11.98], [1.35, 7.05, 14.1], [-1.37, 8.63, 16.23], [4.07, 3.89, 11.98], [6.79, 2.34, 14.1], [4.07, 3.92, 16.23], [2.71, 6.26, 12.0], [5.43, 4.7, 14.1], [2.71, 6.27, 16.23], [1.36, 8.62, 11.98], [4.07, 7.05, 14.11], [1.35, 8.63, 16.23], [5.43, 6.26, 12.0], [8.15, 4.69, 14.1], [5.43, 6.27, 16.23], [-2.72, 3.14, 0.93], [-1.37, 2.37, 3.16], [-4.08, 3.98, 5.36], [-1.35, 2.35, 9.84], [-4.09, 5.5, 0.92], [-2.72, 4.73, 3.12], [-5.45, 6.3, 5.37], [-2.73, 4.69, 9.93], [1.36, 0.79, 0.94], [2.72, 0.01, 3.15], [-0.01, 1.6, 5.37], [1.37, 0.79, 7.58], [2.71, -0.01, 9.82], [0.0, 3.14, 0.94], [1.35, 2.37, 3.15], [-1.37, 3.98, 5.36], [-0.07, 3.22, 7.58], [1.36, 2.33, 9.81], [-1.36, 5.5, 0.92], [-0.01, 4.72, 3.15], [-2.72, 6.34, 5.3], [-2.73, 5.0, 7.45], [-0.01, 4.7, 9.82], [2.71, 3.15, 0.93], [4.07, 2.37, 3.14], [1.34, 3.96, 5.38], [2.7, 3.07, 7.58], [4.09, 2.33, 9.79], [1.35, 5.5, 0.94], [2.72, 4.72, 3.15], [0.01, 6.3, 5.37], [1.34, 5.5, 7.58], [2.71, 4.69, 9.82], [-0.0, 7.86, 0.93], [1.36, 7.08, 3.15], [-1.36, 8.63, 5.38], [0.01, 7.78, 7.58], [1.34, 7.04, 9.81], [5.43, 3.15, 0.93], [6.8, 2.36, 3.14], [4.06, 3.92, 5.38], [5.43, 3.08, 7.57], [6.78, 2.33, 9.79], [4.07, 5.5, 0.94], [5.43, 4.71, 3.14], [2.72, 6.31, 5.37], [4.06, 5.47, 7.58], [5.43, 4.69, 9.82], [2.71, 7.85, 0.94], [4.08, 7.08, 3.16], [1.37, 8.67, 5.38], [2.78, 7.93, 7.59], [4.06, 7.06, 9.84], [6.79, 5.5, 0.94], [8.15, 4.72, 3.16], [5.43, 6.31, 5.38], [6.81, 5.47, 7.58], [8.15, 4.69, 9.82], [-2.72, 2.74, 7.7]]}, "run_times": ["search for forms and paths on the learned potential PET-MAD, 10 runs (107 to 120 atoms): 1 to 817 s each on 8 vCPUs (AMD EPYC, Intel Xeon).", "search for forms and paths on the learned potential PET-MAD, 2 runs (119 to 121 atoms): 303 to 686 s each on 16 vCPUs (AMD EPYC, Intel Xeon).", "force constants on the learned potential PET-MAD, from which DFT's optimiser starts, 4 runs (119 to 120 atoms): 33 to 95 s each on 8 vCPUs (AMD EPYC, Intel Xeon).", "r²SCAN relaxations of forms, paths and saddles in the DFT code, 4 runs (119 to 120 atoms): 24 to 62 s each on one H100.", "r²SCAN single point, with a search for lower electronic states, in the DFT code, 6 runs (108 to 120 atoms): 43 to 65 s each on one H100.", "PBEsol stresses of the perfect crystal, for its lattice, in the DFT code (1 atoms): 5 s on 16 vCPUs (AMD EPYC).", "PBEsol single point, with a search for lower electronic states, in the DFT code, 4 runs (119 to 120 atoms): 21 to 26 s each on one H100.", "RPBE stresses of the perfect crystal, for its lattice, in the DFT code (1 atoms): 5 s on 16 vCPUs (AMD EPYC).", "RPBE single point, with a search for lower electronic states, in the DFT code, 4 runs (119 to 120 atoms): 22 to 23 s each on one H100.", "r²SCAN single point, with a search for lower electronic states, in the DFT code, 2 runs (108 to 120 atoms): 49 to 50 s each on one H200.", "PBEsol single point, with a search for lower electronic states, in the DFT code (120 atoms): 23 s on one H200.", "RPBE single point, with a search for lower electronic states, in the DFT code (120 atoms): 27 s on one H200.", "r²SCAN relaxations of forms, paths and saddles in the DFT code, 5 runs (107 to 108 atoms): 547 to 1,290 s each on 8 vCPUs (AMD EPYC, Intel Xeon).", "PBEsol single point, with a search for lower electronic states, in the DFT code, 4 runs (107 to 108 atoms): 206 to 310 s each on 8 vCPUs (AMD EPYC, AMD EPYC 9755).", "RPBE single point, with a search for lower electronic states, in the DFT code, 4 runs (107 to 108 atoms): 249 to 330 s each on 8 vCPUs (AMD EPYC, AMD EPYC 9755).", "r²SCAN single point, with a search for lower electronic states, in the DFT code, 4 runs (107 atoms): 375 to 404 s each on 16 vCPUs (AMD EPYC)."]}